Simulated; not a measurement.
{"formula": "Na2PuSnCl8", "space_group": "P2/m", "property": "effective masses", "method": {"name": "r²SCAN+rVV10 without spin–orbit coupling or phonons, as the bare bands' conductivity masses, averaged over each edge's carriers at 300 K", "program": "The DFT code and BoltzTraP2 26.3.1", "known_error": "We have no test on magnets or on bands as narrow as its electrons', whose masses depend strongly on the functional, and whose real carriers often hop as small polarons."}, "notes": ["A carrier's mass is the harmonic mean over directions.", "The distance to the next band is the least at one k-point, among the states within 0.1 eV of the edge.", "The moments are held in their order, which a real crystal may have lost at 300 K. Another order, even of nearly the same energy, can halve or double a heavy mass.", "Values are capped at 50 mₑ. A heavier mass is only rough, and the interpolation's noise can make it far too light.", "In reality an actinide's 5f bands are much changed by spin–orbit coupling and by correlation, which are left out, so the figures for any edge that is made of them are only a rough guide.", "The remaining notes are on the crystal's structure and ground state.", "A partly filled 5f shell has several states in r²SCAN, and a calculation can end in one that is up to 0.1 eV per atom above the lowest, with another gap and another ranking of the magnetic orders.", "r²SCAN puts the filled 5f levels of plutonium too high and the empty ones too low, so the real gap may be much wider than r²SCAN's, as it was by 1.5 to 2 eV in our tests of three dioxides.", "r²SCAN+rVV10 can choose the wrong magnetic order, or give one to a crystal that really has none."], "caution": "The crystal's structure or ground state is in some doubt; see the notes after the results.", "values": {"electron_mass_mₑ": 3.9, "electron_masses_by_direction_mₑ": {"along b": 2.5, "at 3° from [101]": 2.9, "at 4° from [10−1]": "over 50"}, "electron_density_of_states_mass_mₑ": 7.2, "effective_density_of_conduction_states_at_300_K_per_cm3": 4.8e+20, "distance_to_the_next_conduction_band_of_its_spin_eV": 0.03, "hole_mass_mₑ": 1.5, "hole_masses_by_direction_mₑ": {"along [101]": 0.56, "along b": 5.8, "at 2° from [10−1]": "over 50"}, "hole_density_of_states_mass_mₑ": 5.4, "effective_density_of_valence_states_at_300_K_per_cm3": 3.2e+20, "distance_to_the_next_valence_band_of_its_spin_eV": 0.14}, "structure": {"cell": {"a": 6.174, "b": 8.402, "c": 6.348, "beta": 92.06}, "sites": [["Na", "2i", 0, 0.255, 0], ["Pu", "1g", 0.5, 0, 0.5], ["Sn", "1h", 0.5, 0.5, 0.5], ["Cl", "2m", 0.2393, 0, 0.166], ["Cl", "2n", 0.2373, 0.5, 0.1627], ["Cl", "4o", 0.2684, 0.2397, 0.6506]], "relaxed_in": "r²SCAN+rVV10", "starting_structure": "a calculated one from the Alexandria database"}, "ground_state": {"method": "r²SCAN+rVV10", "program": "dft", "energy_above_hull_meV_per_atom": 94, "magnetic_order": "antiferromagnetic"}, "notes_on_the_results": {"notes": ["Electrons: 2.49 mₑ along b, 2.90 at 3° from [101] and 60 at 4° from [10−1], with a harmonic mean of 3.93. Their density-of-states mass, with all bands and valleys, is 7.20 mₑ. At the edge's own wavevector, the next band of its spin lies 0.13 eV higher. Among the states within 0.1 eV of the edge, that vertical distance falls to about 0.03 eV.", "Holes: 0.56 mₑ along [101], 5.82 along b and 68 at 2° from [10−1], with a harmonic mean of 1.53. Their density-of-states mass, with all bands and valleys, is 5.45 mₑ. At the edge's own wavevector, the next band of its spin lies 0.29 eV lower. Among the states within 0.1 eV of the edge, that vertical distance falls to about 0.14 eV.", "The magnetic cell is twice as large as the crystal's primitive cell. That folds the bands, so the next band can be the same one, brought from another wavevector.", "The remaining notes are on the crystal's structure and ground state.", "The ground state's moments on plutonium are the spins alone, without the orbital moments that spin–orbit coupling brings. The real moments on plutonium, and their order, may be quite different, or they may vanish."]}, "run_times": {"this_property": ["r²SCAN+rVV10 single point with band energies, 6 runs (24 atoms, 128 k-points, spin-polarised): from 2.2 min (bands at 221 k-points) to 9.7 min (bands at 320 k-points) on 16 vCPUs, summing to 25 min.", "BoltzTraP2, band interpolation and Boltzmann transport (24 atoms, 10 bands, 637 irreducible k-points): 17 s on 4 vCPUs (AMD EPYC).", "Together these used 6.7 vCPU-hours."]}}